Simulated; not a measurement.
{"reaction": "Ga(vinyl)3 → GaH(vinyl)2 + C2H2", "what": "β-Hydride elimination from vinyl in trivinylgallium, in the gas", "ligands": {"vinyl": "vinyl"}, "about": "Each species is calculated as one uncharged molecule in vacuum, in its lowest form found, whatever its form in a real solid, liquid or vapour. Molecules are chosen to fill series, and some have never been made.", "series": ["β-Hydride elimination from vinyl in M(vinyl)3, in the gas", "β-Hydride elimination from X in GaX3, in the gas", "β-Hydride elimination from vinyl in Ga(vinyl)Z2, in the gas"], "method": {"program": "The DFT code, in Gaussian basis sets, with all electrons and scalar relativity (X2C).", "structures": "Shapes, conformers and spins were searched with the learned potential OrbMol-v2. The lowest few of each spin were then relaxed in PBE0-D3(BJ), which also gave the harmonic vibrations. That used x2c-TZVPPall on C and H, and the energies' basis on other atoms.", "energies": "Single points on those structures, each with a search for lower electronic states, in x2c-TZVPPall (quadruple zeta from K on) with added diffuse functions, and with no counterpoise correction. Open shells are unrestricted, and so is a singlet where that lowers it. Each species has the spin that is lowest in ωB97M-V, which is the main method. ωB97M(2) is a double hybrid.", "CCSD(T)": "On restricted Hartree–Fock orbitals, in x2c-TZVPPall, plus MP2's change on going to x2c-QZVPPall with added diffuse functions. Hf to Hg instead have cc-pwCVTZ-PP and cc-pwCVQZ-PP, with core potentials. The valence is correlated, with any shells just under it, and the rest is frozen. It isn't extrapolated to a complete basis.", "thermal_terms": "An ideal gas at 1 bar, of rigid rotors with PBE0-D3(BJ)'s unscaled harmonic vibrations. The entropy of modes under about 100 cm⁻¹ is damped by Grimme's formula. Only one conformer counts, so entropies and free energies of floppy molecules are rough. All the methods share these terms, and the spin–orbit shift.", "charges_and_bond_orders": "Intrinsic charges and spin populations come from the DFT code's own form of intrinsic atomic orbitals, and bond orders are Wiberg–Mayer indices in similar orbitals.", "spin_orbit_coupling": "Only degenerate radicals' first-order lowering is counted, from their PBE0 orbitals, or for a free atom from the DFT code's built-in PBE atom."}, "check_against_measurements": "This kind of step is unchecked, as the check had no such case. On 16 measured enthalpies of reductive elimination (of H2, CH4, SiH4 or a halogen, mostly from groups 13 and 14), ωB97M-V is off by a mean of 11 kJ/mol (3.7%), and passes the marks that were set beforehand.", "check_of_the_search": "Of 139 random reactions that were searched again, with 2.5 times the effort and other random starts, 0 of 263 species and 2 of 32 saddles came out over 4 kJ/mol lower. The largest fall in a barrier was 41 kJ/mol (13%). The reaction enthalpies moved by a mean of 0.1 kJ/mol (0.04%). That leaves out 1 whose repeat hadn't ended.", "products_less_reactants": {"enthalpy_at_298_K_kJ_per_mol": {"ωB97M-V": 167.7, "PBE0-D3(BJ)": 187.4, "r²SCAN-D4": 178.3, "ωB97M(2)": 165.4, "CCSD(T)": 165.9}, "agreement": "The 5 values agree on its sign. They span 22 kJ/mol, or 13% of ωB97M-V's.", "its_parts_kJ_per_mol": {"ωB97M-V electronic energy": 186.4, "spin–orbit shift": 0.0, "PBE0-D3(BJ) zero-point energy": -21.2, "heating to 298 K": 2.5}, "PBE0-D3(BJ)_entropy_at_298_K_J_per_mol_K": 143, "ωB97M-V_Gibbs_energy_at_1_bar_kJ_per_mol": {"298 K": 125, "500 K": 94, "700 K": 63}, "D3(BJ)_dispersion's_part_of_PBE0's_value_kJ_per_mol": 9.2}, "barrier": {"path": "One step, in the reactant's spin, in which a hydrogen moves from the ligand's β carbon to the centre, through a four-membered ring. No other mechanism was searched, and one may be faster.", "search": "It's the lowest found in 48 tries with the learned potential OrbMol-v2, refined in PBE0-D3(BJ). Only the potential's own saddle, which lies close by, was followed downhill to both sides.", "check_against_measurements": "This reaction counts as unchecked, as the check had too few cases like it. A check on 9 measured activation energies (of β-hydride elimination from alkyls of B, Al and Ga, and of the decay of SiH4, Si2H6 and GeH4) missed its marks, as only 5 gave a saddle in PBE0. With ωB97M-V added for such saddles, 9 of the same cases give one, and ωB97M-V is off by a mean of 10 kJ/mol (6.3%), and most on Si2H6, whose saddle lies under its products. Its changes between like molecules are 83% off, and too few are clear for a verdict.", "from_the_separate_reactants_to_the_saddle_without_tunnelling": {"enthalpy_at_298_K_kJ_per_mol": {"ωB97M-V": 222.2, "PBE0-D3(BJ)": 221.7, "r²SCAN-D4": 208.0, "ωB97M(2)": 223.5, "CCSD(T)": 222.5}, "agreement": "The 5 values agree on its sign. They span 15 kJ/mol, or 7% of ωB97M-V's.", "its_parts_kJ_per_mol": {"ωB97M-V electronic energy": 241.2, "spin–orbit shift": 0.0, "PBE0-D3(BJ) zero-point energy": -18.7, "heating to 298 K": -0.4}, "PBE0-D3(BJ)_entropy_at_298_K_J_per_mol_K": 9, "ωB97M-V_Gibbs_energy_at_1_bar_kJ_per_mol": {"298 K": 220, "500 K": 217, "700 K": 213}, "D3(BJ)_dispersion's_part_of_PBE0's_value_kJ_per_mol": -1.6}, "saddle_in_PBE0-D3(BJ)": {"imaginary_wavenumber_cm⁻¹": 748, "breaking": [{"bond": "C–H", "length_Å": 1.787, "order": 0.23}, {"bond": "Ga–C", "length_Å": 2.167, "order": 0.43}], "forming": [{"bond": "Ga–H", "length_Å": 1.646, "order": 0.6}], "moving_hydrogen's_intrinsic_charge_e": -0.11, "centre's_intrinsic_charge_e": 0.68, "atoms_Å": "Ga 0.000 0.000 0.000; C -1.878 -1.258 -0.382; C -1.652 -0.477 -1.319; H -2.370 -2.017 0.190; H -0.688 -1.158 0.947; H -1.918 -0.082 -2.278; C 0.580 2.667 0.965; C -0.371 1.782 0.678; H 0.351 3.658 1.349; H 1.636 2.445 0.839; H -1.406 2.077 0.838; C 2.516 0.140 -1.413; C 1.599 -0.664 -0.884; H 2.419 1.222 -1.392; H 3.411 -0.242 -1.898; H 1.764 -1.738 -0.947"}}, "rates": {"method": "Transition-state theory for this one path, with no tunnelling or recrossing. It's capped where the step or its reverse would outrun the collisions of hard spheres 5 Å across. It's the forward rate alone, in the high-pressure limit, so a small molecule at a reactor's pressure can be far slower, and a surface far faster. The rates aren't checked against measurements, and an error of 10 kJ/mol changes one 8-fold at 300 °C. The methods share their entropies, whose error can be tenfold too, and isn't in the spread.", "200 °C": {"log10_of_the_rate_per_s": {"ωB97M-V": -11.0, "PBE0-D3(BJ)": -10.9, "r²SCAN-D4": -9.4, "ωB97M(2)": -11.1, "CCSD(T)": -11.0}, "spread_across_methods_in_powers_of_ten": 1.7, "in_ωB97M-V": {"set_by": "the saddle", "ΔH_kJ_per_mol": 223, "log10_of_the_prefactor_of_exp(−ΔH/RT)_per_s": 13.6}}, "300 °C": {"log10_of_the_rate_per_s": {"ωB97M-V": -6.6, "PBE0-D3(BJ)": -6.5, "r²SCAN-D4": -5.3, "ωB97M(2)": -6.7, "CCSD(T)": -6.6}, "spread_across_methods_in_powers_of_ten": 1.4, "in_ωB97M-V": {"set_by": "the saddle", "ΔH_kJ_per_mol": 223, "log10_of_the_prefactor_of_exp(−ΔH/RT)_per_s": 13.8}}, "400 °C": {"log10_of_the_rate_per_s": {"ωB97M-V": -3.4, "PBE0-D3(BJ)": -3.4, "r²SCAN-D4": -2.3, "ωB97M(2)": -3.5, "CCSD(T)": -3.5}, "spread_across_methods_in_powers_of_ten": 1.2, "in_ωB97M-V": {"set_by": "the saddle", "ΔH_kJ_per_mol": 224, "log10_of_the_prefactor_of_exp(−ΔH/RT)_per_s": 13.9}}}, "species": [{"species": "Ga(vinyl)3", "name": "trivinylgallium", "formula": "C6H9Ga", "spin": "singlet", "starts_relaxed": {"by the learned potential": 48, "by DFT, until clearly higher": 2}, "in_PBE0-D3(BJ)": {"bonds_to_the_centre": [{"ligand": "vinyl", "count": 3, "distances_Å": {"Ga–C": 1.943}, "bond_order": 0.89, "relaxed_force_constant_N_per_m": 248, "ligand's_intrinsic_charge_e": -0.27}], "angles_degrees": {"C–Ga–C": [120]}, "centre's_charge_e": {"intrinsic": 0.82, "Bader": 1.34}, "dipole_moment_D": 0.0, "highest_filled_level_eV": -7.68, "orbital_gap_eV": 6.05, "zero_point_energy_kJ_per_mol": 330.1, "entropy_at_298_K_J_per_mol_K": 404, "strongest_harmonic_infrared_bands_[cm⁻¹,km/mol]": [[503, 70], [596, 137], [1010, 121], [3111, 86], [3192, 58]], "atoms_Å": "Ga 0.000 0.000 0.000; C -0.285 2.621 1.140; C 0.390 1.886 0.257; H -1.081 2.201 1.748; H -0.081 3.677 1.302; H 1.170 2.388 -0.313; C -1.696 -2.143 0.885; C -1.402 -0.852 1.040; H -1.167 -2.771 0.174; H -2.478 -2.639 1.455; H -1.983 -0.297 1.774; C 1.976 -0.477 -2.030; C 1.011 -1.033 -1.298; H 2.553 -1.036 -2.763; H 2.239 0.573 -1.932; H 0.813 -2.091 -1.461"}}, {"species": "GaH(vinyl)2", "name": "hydridodivinylgallium", "formula": "C4H7Ga", "spin": "singlet", "starts_relaxed": {"by the learned potential": 32, "by DFT, until clearly higher": 3}, "in_PBE0-D3(BJ)": {"bonds_to_the_centre": [{"ligand": "H", "count": 1, "distances_Å": {"Ga–H": 1.56}, "bond_order": 0.93, "relaxed_force_constant_N_per_m": 219, "ligand's_intrinsic_charge_e": -0.17}, {"ligand": "vinyl", "count": 2, "distances_Å": {"Ga–C": 1.939}, "bond_order": 0.91, "relaxed_force_constant_N_per_m": 253, "ligand's_intrinsic_charge_e": -0.27}], "angles_degrees": {"C–Ga–C": [124], "C–Ga–H": [118]}, "centre's_charge_e": {"intrinsic": 0.7, "Bader": 1.28}, "dipole_moment_D": 0.56, "highest_filled_level_eV": -7.78, "orbital_gap_eV": 6.08, "zero_point_energy_kJ_per_mol": 237.5, "entropy_at_298_K_J_per_mol_K": 347, "strongest_harmonic_infrared_bands_[cm⁻¹,km/mol]": [[540, 96], [557, 192], [1014, 80], [1956, 158], [3110, 56]], "atoms_Å": "Ga 0.000 0.000 0.000; H -1.253 0.062 -0.927; C -1.079 -2.025 1.708; C -0.022 -1.242 1.489; H -1.957 -1.991 1.069; H -1.122 -2.736 2.531; H 0.821 -1.331 2.172; C 1.453 1.997 -1.443; C 1.495 1.168 -0.401; H 2.273 2.666 -1.696; H 0.587 2.046 -2.099; H 2.395 1.174 0.211"}}, {"species": "C2H2", "name": "acetylene", "formula": "C2H2", "smiles": "C#C", "spin": "singlet"}], "run_times": ["search over shapes, conformers and spins, with the learned potential OrbMol-v2, 3 runs (4 to 16 atoms): 14 to 163 s each on 4 vCPUs (AMD EPYC).", "PBE0-D3(BJ) relaxations and vibrations, in the DFT code (16 atoms): 172 s on 8 vCPUs (AMD EPYC).", "single points in four functionals, with PBE0's charges and bond orders, in the DFT code, 2 runs (16 atoms): 103 to 140 s each on 8 vCPUs (AMD EPYC).", "PBE0-D3(BJ) relaxations and vibrations, in the DFT code, 2 runs (4 to 12 atoms): 8 to 154 s each on 4 vCPUs (AMD EPYC).", "single points in four functionals, with PBE0's charges and bond orders, in the DFT code, 2 runs (4 to 12 atoms): 18 to 59 s each on 4 vCPUs (AMD EPYC).", "CCSD(T) in a triple-zeta basis, and MP2 in a quadruple-zeta one, in the DFT code, 3 runs (12 to 16 atoms): 47 to 191 s each on 16 vCPUs (AMD EPYC).", "CCSD(T) in a triple-zeta basis, and MP2 in a quadruple-zeta one, in the DFT code (4 atoms): 8 s on 4 vCPUs (AMD EPYC).", "search for the saddle point, with the learned potential OrbMol-v2 (16 atoms): 532 s on 4 vCPUs (AMD EPYC).", "PBE0-D3(BJ) saddle search and vibrations, in the DFT code (16 atoms): 101 s on 8 vCPUs (AMD EPYC)."]}